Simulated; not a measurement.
{"formula": "Ba2MnTeO6", "space_group": "Fm-3m", "property": "magnetic ordering temperature, exchange couplings and magnons", "method": {"name": "r²SCAN linear response, with a classical Monte Carlo", "program": "The DFT code and UppASD 6.0.2", "known_error": "On insulators it came within a fifth of the measured ordering temperature for 10 of 16 in our first test, but within a quarter for only 3 of 11 in a second, where it gave 0.5 to 5 times the measured one."}, "notes": ["The spins are turned slightly, with all the electrons free to relax, and the energy is mapped on E = −Σ J e·e over pairs of unit vectors, so a positive J favours parallel spins.", "The magnons are from linear spin-wave theory without anisotropy.", "The response is on a k-mesh of 64 points, with 212 empty bands and a smearing of 0.05 eV.", "The response leaves out the U with which the crystal was relaxed.", "The Curie–Weiss temperature is much rougher than an ordering temperature, and can have the wrong sign where couplings compete.", "A coupling's neighbours are the number of such pairs that an atom of its first site has, on average.", "With the same couplings, quantum spins S would have mean-field and Curie–Weiss temperatures (S + 1)/S times as large as these classical ones.", "For Cr, Mn, Fe and Ni, r²SCAN's couplings are about 1.1 to 1.7 times too strong (judging by Alaei et al., arXiv:2504.15764). Classical spins order too low, which partly hides that in the temperature.", "The values leave out spin–orbit coupling.", "The remaining notes are on the crystal's structure and ground state.", "In our tests on oxides of divalent Mn or Ni, the gap in r²SCAN with a U was mostly too narrow, by up to 1.8 eV.", "r²SCAN+U can choose the wrong magnetic order, or give one to a crystal that really has none."], "caution": "Some of these results are doubtful; see the notes after them.", "structure": {"cell": {"a": 8.233}, "sites": [["Ba", "8c", 0.25, 0.25, 0.25], ["Mn", "4a", 0, 0, 0], ["Te", "4b", 0.5, 0.5, 0.5], ["O", "24e", 0.264, 0, 0]], "relaxed_in": "r²SCAN+U (U = 1.7 eV on Mn)", "starting_structure": "a measured one from the Crystallography Open Database"}, "values": {"neel_temperature_K": 40, "mean_field_temperature_K": 93, "curie_weiss_temperature_K": -235, "model_keeps_the_order": true, "magnon_bandwidth_meV": 18, "fastest_magnon_speed_km_per_s": 11, "slowest_magnon_speed_km_per_s": 3.0, "mean_spins_with_what_they_induce_μB": {"Mn": 4.94}, "chief_couplings": [{"pair": "Mn–Mn", "distance_Å": 5.82, "neighbours": 12, "spins": "67% opposed", "J_meV": -5.33}, {"pair": "Mn–Mn", "distance_Å": 8.23, "neighbours": 6, "spins": "parallel", "J_meV": 0.53}, {"pair": "Mn–Mn", "distance_Å": 10.08, "neighbours": 16, "spins": "opposed", "J_meV": 0.04}, {"pair": "Mn–Mn", "distance_Å": 10.08, "neighbours": 8, "spins": "parallel", "J_meV": 0.0}]}, "measured": ["The measured magnetic order is antiferromagnetic, in a type I pattern, by neutron scattering, at low temperature (quoted by Pughe et al., Inorganic Chemistry, 2022).", "The measured Néel temperature is 20 K (quoted by Coomer et al., APL Materials, 2023).", "The measured Weiss temperature is −168 K, from the magnetic susceptibility, on a powder (Li et al., arXiv:2006.03356, 2020).", "A real order can be non-collinear, or repeat over a longer distance than any of the few arrangements that are calculated.", "A measured Weiss temperature is the intercept of a fit, and depends on the range that is fitted and on the crystal field as well as on the exchange.", "Measured: Curie-Weiss temperature -168 K (from the magnetic susceptibility, on a powder)."], "ground_state": {"method": "r²SCAN+U", "program": "dft", "energy_above_hull_meV_per_atom": 0, "magnetic_order": "antiferromagnetic"}, "notes_on_the_results": {"notes": ["In this calculation it is an insulator.", "All of one atom's couplings add up to: Mn +23.4 meV. In such a sum each counts as positive where it favours this order. The model fades them out between 7 and 14 Å, and each sum is of the faded ones, though the chief couplings are given whole. Pairs that the crystal's symmetry relates have different couplings in this order, which no Heisenberg model on a rigid lattice would give. The couplings are therefore averaged, and then add up to: Mn +24.1 meV. In the model, parallel spins lie 42 meV per spin above this order, with the structure held.", "In the model this order is stable against every small turn, so no spiral, canting or other order lies lower. That is for the averaged couplings. With those that were calculated, a small turn lowers this order's energy.", "Couplings that oppose this order cancel 47% of those that favour it. The Monte Carlo's figure is sensitive to errors in that share.", "In our tests this response put near neighbours' couplings up to about 4 meV too far in favour of the order that it started from. With couplings as weak as these, that can decide whether the order is stable, and raise its temperature."]}, "run_times": {"this_property": ["r²SCAN single point (20 atoms, 64 k-points, spin-polarised, light settings): 15 s on 4 vCPUs (AMD EPYC).", "r²SCAN single point with exchange couplings (20 atoms, 64 k-points, spin-polarised): 93 s on 16 vCPUs (Intel Xeon).", "UppASD, classical Heisenberg Monte Carlo temperature scan with the model's ground state and spin waves (2 spins and 78 couplings per cell, supercells of some thousands of spins): 25 s on 16 vCPUs (AMD EPYC).", "Together these used 32 vCPU-minutes."]}}